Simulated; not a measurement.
{"formula": "Tl2Cr2O7", "space_group": "P-1", "property": "a calculation that gave no result", "of": {"calculation": "a search for hops in a learned potential", "settings": {"ion": "O", "by": "interstitial"}}, "method": {"name": "a search for hops in a learned potential, for the crystal as relaxed in r²SCAN", "program": "UPET 0.3.1, and the DFT code"}, "notes": ["The remaining notes are on the crystal's structure and ground state.", "The gap in r²SCAN is typically 20 to 30% too narrow, by our tests."], "structure": {"cell": {"a": 7.302, "b": 7.454, "c": 7.689, "alpha": 109.15, "beta": 91.57, "gamma": 109.14}, "sites": [["Tl", "2i", 0.1204, 0.0077, 0.2539], ["Tl", "2i", 0.3098, 0.5848, 0.7331], ["Cr", "2i", 0.1973, 0.5149, 0.247], ["Cr", "2i", 0.4205, 0.1243, 0.7785], ["O", "2i", 0.025, 0.3291, 0.0949], ["O", "2i", 0.1006, 0.6575, 0.3887], ["O", "2i", 0.2652, 0.1551, 0.6473], ["O", "2i", 0.3117, 0.425, 0.3618], ["O", "2i", 0.3249, 0.0871, 0.9549], ["O", "2i", 0.365, 0.6533, 0.1344], ["O", "2i", 0.4816, 0.9338, 0.6656]], "relaxed_in": "r²SCAN", "starting_structure": "a measured one from the Crystallography Open Database"}, "ground_state": {"method": "r²SCAN", "program": "dft", "energy_above_hull_meV_per_atom": 0, "magnetic_order": "none"}, "notes_on_the_results": {"notes": ["No barrier is given for interstitial O, since the search in the learned potential failed to reach the saddle of a hop that may decide the barrier, and a second search, in PET-OMat, gave no sound path either. So DFT had no sound path to calculate. The search ran in the learned potential PET-MAD, in a supercell of 88 atoms that repeats every 10.7 Å, with the crystal's lattice held. The interstitial and its saddles were then relaxed again in a cell of 264 atoms (15.1 Å), whose energies are given. The potential has no notion of charge. The interstitial can rest in several forms. Form A is at (0.34, 0.26, 0.66), with 1 Cr at 1.83 Å and 1 O at 1.43 Å. Form B, which is as low, is at (0.21, 0.05, 0.61), with 1 Cr at 1.81 Å and 1 O at 1.43 Å. Form C, which is 0.02 eV higher, is at (0.78, 0.03, 0.14), with 1 Cr at 1.81 Å and 1 O at 1.43 Å. Form D, which is 0.03 eV higher, is at (0.06, 0.60, 0.44), with 1 Cr at 1.83 Å and 1 O at 1.44 Å. Form F, which is 0.10 eV higher, is at (0.59, 0.03, 0.68), with 1 Cr at 1.82 Å and 1 O at 1.42 Å. Form G, which is 0.10 eV higher, is at (0.18, 0.39, 0.37), with 1 Cr at 1.84 Å and 1 O at 1.44 Å. Form E is 0.04 eV higher and H is 0.31 eV higher. Energies are counted from the interstitial's lowest form. The interstitial's lowest hops are one from form A to form D, of 3.53 Å, with its saddle at 1.62 eV; one from form F to form G, in which 2 atoms move together, by 3.59 and 0.89 Å, at 1.92 eV; one from form C to form F, in which 2 atoms move together, by 2.46 and 0.87 Å, at 2.13 eV; one from form A to form C, in which 2 atoms move together, by 2.45 and 0.76 Å, at 2.14 eV; one from form C to form F, in which 2 atoms move together, by 2.95 and 1.01 Å, at 2.23 eV in the smaller cell. A saddle that is given only for the smaller cell couldn't be followed into the larger. Of 80 candidate hops, 5 were followed to a saddle. Halfway along, and roughly relaxed by the potential in the smaller cell, 4 hops whose saddles weren't reached lie at 0.21 eV, 0.41 eV, 0.45 eV and 0.55 eV. The search broke down there, so that is no result. 3 of their bands had their highest images at 8.54 eV, 1.59 eV and 1.31 eV when given up, which is no result either. The search was then repeated with PET-OMat as the potential. As the potential relaxes them, without DFT, the hops that it followed to a saddle cross the crystal along a at 1.63 eV, which is at best an upper limit. That figure doesn't count as a value. Halfway along, and roughly relaxed by the potential in the smaller cell, 5 hops whose saddles weren't reached lie at 0.16 eV, 0.17 eV (though its saddle is probably over 0.23), 0.23 eV, 0.30 eV and 0.34 eV. The search broke down there, so that is no result. 3 of their bands had their highest images at 3.44 eV, 2.40 eV and 1.56 eV when given up, which is no result either. Every barrier, place, length and energy here, but the perfect crystal's, comes from structures that the learned potential relaxed and DFT didn't. Fixed settings of the search for hops, unless a run says otherwise: BFGS relaxes the defect's forms to 0.015 eV/Å or for 150 steps, whichever comes first. Each hop is first relaxed halfway along, in up to 5 of the roomiest ways past the atoms in between. Only hops that may bear on a barrier, and a few more, get a band, by one of those ways. Another way gets one only if its middle lies below that band's top, so a lower way can be missed. A band starts with 5 to 9 images between its ends, and has springs of 1 eV/Å² and the improved tangent. FIRE moves it to 0.3 eV/Å or for 25 steps, and then, with its top image climbing and looser limits for the others, to 0.04 eV/Å or for 80 steps. A band that passes a resting place is split there. A top image that hasn't settled is then moved on its own, by BFGS. A hop is given up if its ends relax to other places, if over 0.12 eV/Å is left on its top image, or if an atom jumps over 2.2 Å between images. In a larger cell BFGS relaxes each form and saddle to 0.01 eV/Å or for 110 steps, with a saddle kept from moving along its unstable mode, or along its band if none is found. It counts as lost there if its fastest atom's distance to one of its 4 nearest neighbours changes by over 0.3 Å. Any band still running 120 minutes into the search is stopped, and so is any relaxation at 180 minutes. Fixed settings of the denser bands in PET-MAD: up to 12 hops that still have no saddle, and may decide the easiest path or the barrier that was asked for, get such bands from two starts, and keep the lower. Those have 7 to 35 images between their ends, whatever number the run has set, and springs of 5 eV/Å². FIRE moves them whole for up to 250 steps, and only then do their top images climb, by BFGS. They are given up 220 minutes into the search, and in this potential the search's other two limits on time are 180 minutes longer than usual. Within one search, any second potential only recalculates the energies, with no atom moved, and its figures aren't given here."]}, "run_times": {"this_calculation": ["The learned potential PET-MAD, relaxations and nudged elastic bands for an interstitial's hops, then single points of the smaller cell in PET-OMat (89 atoms, at least 5 paths, minima and saddles relaxed again with 265 atoms): 5.1 h on 16 vCPUs (AMD EPYC).", "The learned potential PET-OMat, relaxations and nudged elastic bands for an interstitial's hops, then single points of the smaller cell in PET-MAD (89 atoms, at least 11 paths, minima and saddles relaxed again with 265 atoms): 5.1 h on 16 vCPUs (AMD EPYC).", "Together these used 163 vCPU-hours."]}}